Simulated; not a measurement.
{"formula": "La12MgCo6", "space_group": "Im-3", "property": "magnetic moments under pressure", "method": {"name": "r²SCAN, from cells of slightly less and more volume with the shape and atoms relaxed, at 0 K", "program": "dft", "known_error": "In our tests of r²SCAN on three strongly magnetic metals, the net moment's fall with pressure was within 12% of the measured one in two of them, but three times too small in YFe₂, and in 29 crystals whose d ln m/d ln V was 1 or more, another meta-GGA found no magnetic order in half, and typically differed by a factor of two in the rest."}, "notes": ["The remaining notes are on the crystal's structure and ground state.", "r²SCAN puts the magnetic metals Cr, Fe and Co too low in energy beside many of their compounds, so one that has been made can seem unstable, most of all where that element is among its competing phases.", "r²SCAN can give a metal moments that are too large, or that the real one lacks, and can choose the wrong order."], "caution": "Some of these results are doubtful; see the notes after them.", "values": {"log_moment_slope_with_log_volume": 3.45, "hydrostatic_bulk_modulus_GPa": 33.6}, "structure": {"cell": {"a": 10.241}, "sites": [["La", "24g", 0, 0.1939, 0.3125], ["Mg", "2a", 0, 0, 0], ["Co", "12e", 0.1101, 0, 0.5]], "relaxed_in": "r²SCAN", "starting_structure": "a calculated one from the Alexandria database"}, "ground_state": {"method": "r²SCAN", "program": "dft", "energy_above_hull_meV_per_atom": 52, "magnetic_order": "ferrimagnetic"}, "notes_on_the_results": {"notes": ["With 2% less and more volume (steps of 0.02 in ln V), and the shape and atoms relaxed, in the same magnetic order, the pressure changes by +0.70 and −0.65 GPa, which is a bulk modulus of 33.6 GPa.", "The integral of the spin density's size, which is 0.48 μB per atom, changes by −6.92% when squeezed and by +6.87% when stretched, so d ln m/d ln V is 3.45. The net moment changes by −0.025 and +0.019 μB per formula unit.", "Its elastic constants didn't settle whether the structure is mechanically stable, and these results are for it with its symmetry kept.", "The remaining notes are on the crystal's structure and ground state.", "A non-collinear magnetic order, of which none was calculated, is likely to be lower.", "In its magnetic order, a distortion strains the crystal by up to 0.2% and shifts atoms by up to 0.01 Å, which is averaged out in the structure that is given."]}, "run_times": {"this_property": ["r²SCAN relaxation in a fixed cell, 6 runs (19 atoms, 192 k-points, spin-polarised): from 85 s (1 step) to 4.0 min (4 steps) on 16 vCPUs (AMD EPYC), summing to 17 min."]}}